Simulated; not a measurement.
{"formula": "Ni6GaB2", "space_group": "Immm", "property": "electric field gradients and quadrupole couplings", "method": {"name": "r²SCAN", "program": "our DFT code", "known_error": "In our tests on 74 crystals, 83 quadrupole couplings of various elements lay typically 10% from the measured ones, and within 25% four times in five, though small ones can be far off."}, "notes": ["The gradients are for atoms at rest. Vzz is the tensor's principal value of largest size. A coupling is the size of eQVzz/h, for the isotope's tabulated quadrupole moment Q (Stone, IAEA, INDC(NDS)-0833, 2021). A site's number counts its element's sites in the structure's order."], "caution": "Some of these results are doubtful; see the notes after them.", "structure": {"cell": {"a": 6.666, "b": 6.89, "c": 7.533}, "sites": [["Ni", "8l", 0, 0.2109, 0.2409], ["Ni", "8m", 0.3064, 0, 0.3238], ["Ni", "8n", 0.2953, 0.1898, 0], ["Ga", "2a", 0, 0, 0], ["Ga", "2c", 0.5, 0.5, 0], ["B", "4g", 0, 0.3528, 0], ["B", "4j", 0.5, 0, 0.1203]], "relaxed_in": "r²SCAN", "starting_structure": "a calculated one from the Alexandria database"}, "values": {"sites": {"Ni1": {"Vzz_1e21_V_per_m2": -2.77, "asymmetry": 0.88, "isotope": "61Ni", "quadrupole_coupling_size_MHz": 10.9, "highest_NQR_line_MHz": 6.09}, "Ni2": {"Vzz_1e21_V_per_m2": -4.12, "asymmetry": 0.8, "isotope": "61Ni", "quadrupole_coupling_size_MHz": 16.1, "highest_NQR_line_MHz": 8.89}, "Ni3": {"Vzz_1e21_V_per_m2": -3.56, "asymmetry": 0.61, "isotope": "61Ni", "quadrupole_coupling_size_MHz": 14.0, "highest_NQR_line_MHz": 7.41}, "Ga1": {"Vzz_1e21_V_per_m2": 1.43, "asymmetry": 0.84, "Vzz_axis": "along b (towards a neighbouring B)", "isotope": "69Ga", "quadrupole_coupling_size_MHz": 5.92, "highest_NQR_line_MHz": 3.29}, "Ga2": {"Vzz_1e21_V_per_m2": -1.8, "asymmetry": 0.16, "Vzz_axis": "along c", "isotope": "69Ga", "quadrupole_coupling_size_MHz": 7.43, "highest_NQR_line_MHz": 3.73}, "B1": {"Vzz_1e21_V_per_m2": 0.77, "asymmetry": 0.9, "isotope": "11B", "quadrupole_coupling_size_MHz": 0.757, "highest_NQR_line_MHz": 0.427}, "B2": {"Vzz_1e21_V_per_m2": 0.25, "asymmetry": 0.21, "isotope": "11B", "quadrupole_coupling_size_MHz": 0.247, "highest_NQR_line_MHz": 0.124}}}, "ground_state": {"method": "r²SCAN", "program": "our DFT code", "energy_above_hull_meV_per_atom": 51, "magnetic_order": "none"}, "notes_on_the_results": {"notes": ["By Löwdin's projections, Ga1's p orbital along the axis of Vzz holds 0.75 electrons, and the two across it 0.92 each on average; Ga2's p orbital along the axis of Vzz holds 0.95 electrons, and the two across it 0.91 each on average. These counts move charge from anions to cations, so they compare only between sites with like neighbours, and to about 0.03 electron. In our tests an imbalance of under 0.2 electron followed the gradient poorly.", "The gradient at Ni1, Ni2 and Ni3 is less sure than the known error says. In our repeats of gradients over 0.3 × 10²¹ V/m² that passed our other checks, our DFT code's and VASP's sizes differed by over a quarter at 17 of 48 sites of Ni and 12 of 44 of Ir, against 4% of all others.", "At Ni1, Ni2, Ni3, B1 and B2, a coarser mesh of k-points may change the gradient by up to a quarter, or by 0.04 × 10²¹ V/m² where it is small.", "Where the asymmetry is near 1, Vzz's sign and axis say little."]}, "run_times": {"this_property": ["Our DFT code, r²SCAN single point with electric field gradients, 2 runs (18 atoms): 21 s (8×8×8 k-mesh) and 69 s (1,215 k-points) on 16 vCPUs (Intel Xeon).", "Our DFT code, r²SCAN single point (18 atoms, 8×8×8 k-mesh): 43 s on 16 vCPUs (Intel Xeon).", "Together these used 35 vCPU-minutes."]}}